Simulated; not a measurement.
{"property": "core-level binding energies and their shifts (XPS)", "surface": "α-cristobalite SiO₂(101) with 4.9 F per nm²", "species": "Sn(NMe2)4 (tetrakis(dimethylamido)tin), adsorbed whole. 1 of its N is bonded to 1 Si of the surface.", "structure_from": "r²SCAN+rVV10 in our DFT code relaxed it, after a search with a learned potential. It's the lowest structure found in which the adsorbate stays whole, and its reactions, which may lead lower, weren't searched for. In that functional it lies at -0.88 eV from the clean slab and the free adsorbate.", "series": ["Core levels after adsorption of Sn(NMe2)4 on fluorinated crystalline oxides, changing the oxide", "Core levels after adsorption of Sn(NMe2)4 on α-cristobalite SiO₂(101), changing how the surface is ended"], "slab": "The slab was cut from the bulk crystal, with two sheets of tetrahedra. Its lowest layers are held at the bulk's places, and their cut bonds are capped with H. Its top was annealed with the learned potential PET-MAD-S 1.6, and r²SCAN+rVV10 then chose among several forms. Here its cell has 56 O, 32 Si, 32 H, 8 F, Sn, 8 C and 4 N in all, on 1.63 nm², which makes 0.61 of the added species per nm².", "definition": "A binding energy is the energy that takes one electron out of that atom's core shell, with the other electrons relaxed and the nuclei held, as in the main line of an X-ray photoelectron spectrum (XPS). It counts from the clean face's vacuum level, with the substrate's own lines held where they are on the clean face, as spectra are aligned in practice. A measured spectrum counts from the sample's Fermi level, and so lies several eV lower, so it's the distances between the lines here, the substrate's included, that compare with one. A shift is this line less the other, so that a positive one is a higher binding energy. Its initial-state part is the change in the depth of the shell's Kohn–Sham level without a hole, and its final-state part is the rest, which is negative where the hole is better screened. Satellites, multiplets and vibrations are left out.", "method": "Plane-wave PAW DFT in VASP 6.6.1, in r²SCAN, HSE06 and PBEsol, all on that one structure, with a cutoff of 450 eV, real-space projectors, Gaussian smearing of 0.05 eV, the Γ point, and the Coulomb kernel cut off across the vacuum. The PAW files are O, Si_GW, H, F, Sn_d, C and N_GW. Each energy is the difference of two self-consistent total energies, with and without the hole (ΔSCF). The hole is spherical and has no spin, and the rest of the core is frozen. The runs have no spin. The electron leaves the slab. Our own classical correction turns the thin slab, with a hole in every cell, into a thick solid with one hole. It treats the hole as a charge in a layered dielectric (after Komsa and Pasquarello, Phys. Rev. Lett. 110, 095505, 2013), whose permittivity is the slab's own answer to a field in r²SCAN. With a hole the bands' fillings are held, with few or no empty bands, so VASP's warnings of too few bands and of their order are expected. The energy is minimised until a step gains under 3 meV, or for at most 16 steps (twice, if those still gain over 30), in PBEsol from the ground state's orbitals, and then in each other functional from the last one's. That aims at the state which grows out of the ground state, though where the hole pulls an empty level down, electrons can drift into it. Charges are Bader's, from critic2, and count the hole's own. They're only a rough guide to a shift, since a hole makes its atom's basin swell, and the border between two atoms of one element moves easily. So a species' gain of Bader electrons overstates what the hole draws from the slab, most of all where its atom is bonded to the surface. A bond here is a distance within about 0.4 Å of the sum of two covalent radii.", "scale": "The calculation gives only differences, so each functional is made to match one measured line of each element, which no shift depends on: Sn 3d5/2 at 484.9 eV from the Fermi level in white tin (as given by the X-Ray Data Booklet), with HSE06 made to match r²SCAN on SnMe4 gas instead; N 1s at 405.52 eV in NH3 gas (as given by Jana and Herbert, 2023); C 1s at 290.84 eV in CH4 gas (as given by Wang and Chong, 2025); Si 2p3/2 at 107.1 eV in SiH4 gas (our estimate from the 107.3 eV that Ozaki et al., 2016 give for Si 2p, which we take for the doublet's centre); O 1s at 539.9 eV in H2O gas (as given by Ozaki et al., 2016). ", "known_errors": "Our lab check was on OH, water and small molecules on oxides, half of them on TiO₂. r²SCAN missed 14 measured shifts between two lines of one element in one sample by 0.30 eV on average, or 11% of their mean size (HSE06 by 0.31 eV and PBEsol by 0.29 eV), and by 1.1 at most, and had the right sign in 14 of the 14 of 0.2 eV or more. It missed 4 distances between lines of unlike elements by 0.34 eV on average, or 0.16% (HSE06 by 0.26 eV and PBEsol by 0.53 eV), and by 0.5 at most. That met our own marks. It had no case like this one, with such a species on this sort of substrate, so these values' errors may be larger. The scale of Sn is set in a metallic crystal, and carries over to other materials less well. On such scales r²SCAN's binding energies of gases were off from measurements by -0.1 to +0.1 eV for Sn, -1.2 to -0.3 eV for Ti, -1.1 to -0.3 eV for Cr, +0.3 to +0.4 eV for Fe and +0.2 to +0.9 eV for Co (at most 0.3%), and no other element was tested. A distance between such a line and another element's has that error too, and shifts between like compounds should be surer. On the molecules by which we chose the PAW files, r²SCAN's shifts differed on average from those of all-electron PySCF, whose whole core relaxes, by 0.03 eV for Sn (1%; 5 molecules; 0.17 eV in the final-state part alone), 0.04 eV for N (1%; 8 molecules; 0.02 eV in the final-state part alone), 0.05 eV for C (1%; 10 molecules; 0.03 eV in the final-state part alone), 0.18 eV for Si (7%; 6 molecules; 0.11 eV in the final-state part alone) and 0.03 eV for O (2%; 8 molecules; 0.05 eV in the final-state part alone). In tests on a few insulators and semiconductors, a line moved by 0.03 eV on average and 0.16 at most with the holes twice as far apart, at the same coverage (21 holes, in PBEsol); by 0.03 eV on average and 0.10 at most with a thicker slab (9 holes, in PBEsol); by 0.01 eV on average and 0.08 at most with a finer k-mesh (15 holes, in PBEsol); by 0.03 eV on average and 0.13 at most with a cutoff of 600 eV and exact projectors (9 holes, in r²SCAN). Between our thin slabs of one compound, the distance of the substrate's own lines from each other varies by up to about 0.4 eV (0.7 in SrTiO₃). No shift of a surface species from a free molecule was checked against measurements, and such a one also has the error of the face's vacuum level. The lines are for this coverage, and include the field of the species in the other cells. In three PBEsol tests outside metals, a quarter of the coverage moved a line by 0.14 to 0.37 eV, or 14 to 27% of the species' change to the vacuum level. A line also depends on its structure: bonds 0.02 Å shorter moved one molecule's Hf 4f by 0.22 eV.", "substrate": {"about": "Its own lines are of a hole on one atom near the clean slab's middle, which is only 4 Å under its outermost atoms, moved by their initial-state shifts to the mean of that element's atoms there.", "binding_energy_eV": {"Si 2p3/2": {"r²SCAN": 109.78, "HSE06": 109.84, "PBEsol": 109.51}, "O 1s": {"r²SCAN": 538.98, "HSE06": 538.97, "PBEsol": 538.93}}, "electronic_permittivity_in_the_slab's_middle_in_r²SCAN": 2.2, "change_of_the_vacuum_level_from_the_clean_face's_in_r²SCAN_eV": -1.13}, "lines": [{"line": "Sn 3d5/2", "atom": "Sn1", "which_is": "Sn in Sn(NMe2)4, bonded to 4 N", "atoms_like_it_with_itself": 1, "bond_lengths_ang": {"N": [2.01, 2.04, 2.04, 2.16]}, "height_over_the_clean_face's_outermost_heavy_atom_ang": 2.1, "binding_energy_eV": {"r²SCAN": 492.69, "HSE06": 492.82, "PBEsol": 492.46}, "shifts": [{"from": "free Sn(NMe2)4's Sn bonded to 4 N", "eV": {"r²SCAN": 1.22, "HSE06": 1.24, "PBEsol": 1.14}, "initial-state_part_in_r²SCAN_eV": 1.8, "final-state_part_in_r²SCAN_eV": -0.58}], "in_r²SCAN": {"bader_charge_without_and_with_the_hole_e": [2.06, 2.25], "species'_gain_of_bader_electrons_with_the_hole": 0.08, "correction_for_the_hole's_images_already_included_eV": 2.31}}, {"line": "N 1s", "atom": "N2", "which_is": "N in Sn(NMe2)4, bonded to 2 C and Sn, and to Si of the surface", "atoms_like_it_with_itself": 1, "bond_lengths_ang": {"C": [1.48, 1.49], "Sn": [2.16], "surface Si": [1.99]}, "height_over_the_clean_face's_outermost_heavy_atom_ang": 0.6, "binding_energy_eV": {"r²SCAN": 405.37, "HSE06": 405.51, "PBEsol": 405.47}, "shifts": [{"from": "free Sn(NMe2)4's N bonded to 2 C and Sn", "eV": {"r²SCAN": 1.99, "HSE06": 2.07, "PBEsol": 1.92}, "initial-state_part_in_r²SCAN_eV": 2.79, "final-state_part_in_r²SCAN_eV": -0.8}], "in_r²SCAN": {"bader_charge_without_and_with_the_hole_e": [-1.33, -1.24], "species'_gain_of_bader_electrons_with_the_hole": 0.13, "correction_for_the_hole's_images_already_included_eV": 2.23}}, {"line": "C 1s", "atom": "C3", "which_is": "C in Sn(NMe2)4, bonded to 3 H and N", "atoms_like_it_with_itself": 8, "bond_lengths_ang": {"H": [1.09, 1.1, 1.1], "N": [1.45]}, "height_over_the_clean_face's_outermost_heavy_atom_ang": 4.5, "binding_energy_eV": {"r²SCAN": 291.78, "HSE06": 291.81, "PBEsol": 291.72}, "shifts": [{"from": "free Sn(NMe2)4's C bonded to 3 H and N", "eV": {"r²SCAN": 0.81, "HSE06": 0.83, "PBEsol": 0.78}, "initial-state_part_in_r²SCAN_eV": 1.25, "final-state_part_in_r²SCAN_eV": -0.44}], "in_r²SCAN": {"bader_charge_without_and_with_the_hole_e": [0.38, -0.75], "species'_gain_of_bader_electrons_with_the_hole": 0.06, "range_of_the_like_atoms'_initial-state_shifts_from_this_one_eV": [-0.21, 0.38], "correction_for_the_hole's_images_already_included_eV": 2.46}}, {"line": "N 1s", "atom": "N4", "which_is": "N in Sn(NMe2)4, bonded to 2 C and Sn", "atoms_like_it_with_itself": 3, "bond_lengths_ang": {"C": [1.46, 1.46], "Sn": [2.04]}, "height_over_the_clean_face's_outermost_heavy_atom_ang": 1.6, "binding_energy_eV": {"r²SCAN": 404.19, "HSE06": 404.27, "PBEsol": 404.29}, "shifts": [{"from": "free Sn(NMe2)4's N bonded to 2 C and Sn", "eV": {"r²SCAN": 0.81, "HSE06": 0.83, "PBEsol": 0.74}, "initial-state_part_in_r²SCAN_eV": 1.49, "final-state_part_in_r²SCAN_eV": -0.68}], "in_r²SCAN": {"bader_charge_without_and_with_the_hole_e": [-1.25, -1.17], "species'_gain_of_bader_electrons_with_the_hole": 0.06, "range_of_the_like_atoms'_initial-state_shifts_from_this_one_eV": [-0.21, 0.01], "correction_for_the_hole's_images_already_included_eV": 2.29}}, {"line": "Si 2p3/2", "atom": "Si5", "which_is": "surface Si bonded to F and 3 O, and to N of the species", "atoms_like_it_with_itself": 1, "bond_lengths_ang": {"F": [1.64], "O": [1.64, 1.65, 1.71], "species N": [1.99]}, "height_over_the_clean_face's_outermost_heavy_atom_ang": -1.2, "binding_energy_eV": {"r²SCAN": 109.4, "HSE06": 109.47, "PBEsol": 109.08}, "shifts": [{"from": "the substrate's own line", "eV": {"r²SCAN": -0.38, "HSE06": -0.37, "PBEsol": -0.42}, "initial-state_part_in_r²SCAN_eV": 0.02, "final-state_part_in_r²SCAN_eV": -0.4}], "in_r²SCAN": {"bader_charge_without_and_with_the_hole_e": [3.23, 3.37], "correction_for_the_hole's_images_already_included_eV": 2.11}}], "agreement_of_the_functionals": {"shifts_whose_sign_they_agree_on": 5, "shifts_whose_sign_they_disagree_on": 0, "their_mean_span": "0.09 eV, or 9% of the shifts' mean size"}, "clean_face's_top_atoms'_binding_energies_in_r²SCAN_eV": ["Si bonded to F and 3 O, 1.4 Å deep: 110.02", "Si bonded to 4 O, 2.4 Å deep: 109.81", "Si bonded to F and 3 O, 1.9 Å deep: 110.06", "Si bonded to 4 O, 2.9 Å deep: 109.77"], "structure": {"about": "In Å, with z along the outward normal. The atoms with lines are numbered, and the rest of the species and the slab's nearest atoms follow.", "cell_ang": [[12.857, 0.0, 0.0], [-2.052, 12.692, 0.0], [0.0, 0.0, 24.0]], "atoms": ["Sn1 0.00 0.00 0.00", "N2 -1.36 0.60 -1.58", "C3 -1.33 1.33 2.39", "N4 1.96 0.25 -0.51", "Si5 -1.00 -0.28 -3.33", "C 0.25 -1.96 2.10", "N -0.63 -1.68 0.97", "C -1.00 -2.91 0.29", "H 1.17 -2.50 1.81", "H -0.28 -2.59 2.83", "H 0.54 -1.03 2.61", "H -1.71 -2.72 -0.51", "H -1.48 -3.58 1.02", "H -0.15 -3.45 -0.14", "C -1.30 2.07 -1.63", "C -2.69 0.21 -1.04", "H -0.27 2.40 -1.81", "H -1.65 2.51 -0.70", "H -1.93 2.43 -2.45", "H -3.48 0.62 -1.68", "H -2.79 -0.87 -1.01", "H -2.83 0.61 -0.04", "C 2.85 0.50 0.61", "C 2.53 -0.76 -1.39", "H 3.77 0.97 0.24", "H 2.40 1.18 1.33", "H 3.14 -0.42 1.14", "H 3.52 -0.43 -1.71", "H 1.91 -0.91 -2.27", "H 2.67 -1.74 -0.89", "N -0.29 1.42 1.39", "C 0.27 2.75 1.27", "H -1.73 0.31 2.44", "H -2.17 2.01 2.18", "H -0.95 1.59 3.38", "H 1.01 2.80 0.48", "H 0.76 3.06 2.21", "H -0.50 3.51 1.05", "O 0.35 0.64 -3.49", "F -0.85 -1.60 -2.38", "O -2.38 0.44 -3.90", "O -0.80 -1.25 -4.72", "F -4.92 2.40 -2.14", "O -3.46 3.96 -3.55", "O 1.39 -2.57 -4.04", "F 4.29 1.76 -2.64", "F 2.43 -4.04 -2.18", "F -4.89 -1.46 -2.61", "O -1.01 4.00 -4.48", "F 0.55 4.90 -2.61", "O 3.99 -2.53 -3.56", "F -1.15 -4.67 -2.56", "O 5.12 -0.19 -4.12", "O 1.38 2.98 -4.13", "O 2.75 0.80 -4.53", "Si 4.24 1.16 -4.09", "Si 2.66 -3.45 -3.62", "Si 0.13 -2.50 -5.06", "Si -4.72 2.95 -3.61", "Si 1.25 1.42 -4.55", "Si 0.51 4.33 -4.08", "Si -3.51 0.51 -5.03"]}, "run_times": ["the ground state of a slab in VASP, in PBEsol and then r²SCAN and then HSE06, with its answer to a field (141 atoms): 1,993 s on 16 vCPUs (Intel Xeon).", "a core hole of a slab in VASP, in PBEsol and then r²SCAN and then HSE06, 5 runs (141 atoms): 1,016 to 1,334 s each on 16 vCPUs (AMD EPYC)."]}